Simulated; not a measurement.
{"formula": "Sc5AuGa4", "space_group": "P4/mmm", "property": "Mössbauer parameters", "of": {"nucleus": "197Au"}, "method": {"name": "r²SCAN", "program": "dft", "known_error": "Those of linear gold(I) were 11 to 38% too small, and those of square-planar gold(III) up to 1.9 mm/s off, most of all where the measured one is near zero."}, "notes": ["Spin–orbit coupling is left out, which can move the gradients at and beside Au. In our tests it moved some heavy elements' by next to nothing, and Bi's in Bi₂Se₃ by over half.", "The line was fitted to shifts from −1.47 to +2.45 mm/s, so one outside that range may be further off."], "structure": {"cell": {"a": 3.366, "c": 16.62}, "sites": [["Sc", "1a", 0, 0, 0], ["Sc", "2g", 0, 0, 0.1985], ["Sc", "2g", 0, 0, 0.3984], ["Au", "1d", 0.5, 0.5, 0.5], ["Ga", "2h", 0.5, 0.5, 0.099], ["Ga", "2h", 0.5, 0.5, 0.2976]], "relaxed_in": "r²SCAN", "starting_structure": "a calculated one from the Alexandria database"}, "values": {"sites": {"Au": {"isomer_shift_mm_per_s": null, "quadrupole_splitting_mm_per_s": -0.08, "Vzz_1e21_V_per_m2": -0.71, "asymmetry": 0, "Vzz_axis": "along c"}}}, "ground_state": {"method": "r²SCAN", "program": "dft", "energy_above_hull_meV_per_atom": 42, "magnetic_order": "none"}, "notes_on_the_results": {"notes": ["The parameters are for atoms at rest. Velocities are for the γ ray of 77.3 keV. The splitting has the sign of eQVzz, for the ground level's tabulated quadrupole moment Q of +547 mb (Stone, IAEA, INDC(NDS)-0833, 2021).", "At Au the isomer shift comes out as +5.45 mm/s.", "At Au, a coarser mesh of k-points changes the quadrupole splitting by 0.01 mm/s.", "By Löwdin's projections in the DFT code, Au's d orbitals hold 9.58 electrons, and dxy + dx²−y² − (dxz + dyz)/2 − dz² is +0.01, with z along the axis of Vzz. These counts move charge from anions to cations, so they compare only between sites with like neighbours, and to about 0.03 electron. A positive imbalance makes Vzz more positive, but uneven p orbitals, which aren't counted, often outweigh it.", "The isomer shift is against a source in Pt, from the density at the nucleus by a straight line that is fitted to the measured shifts of 12 sites. It misses those by nearly a fifth of their range, so the shift isn't given as a value."]}, "run_times": {"this_property": ["r²SCAN single point with electric field gradients (10 atoms, 2,166 k-points): 82 s on 4 vCPUs (Intel Xeon).", "r²SCAN single point with electric field gradients on a coarser k-mesh as a check (10 atoms, 968 k-points): 32 s on 4 vCPUs (Intel Xeon).", "r²SCAN single point (10 atoms, 484 k-points): 23 s on 4 vCPUs (AMD EPYC).", "Together these used 9.1 vCPU-minutes."]}}